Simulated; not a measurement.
{"formula": "La3ZnGe", "space_group": "P-1", "property": "Bader charges", "method": {"name": "r²SCAN, with Bader's analysis of the density", "program": "our DFT code", "known_error": "In our tests on over 100 crystals, our DFT code's and VASP's mean charges of an element differed by 0.01 e in the median, and by about 0.3 e at most, in perchlorates, where our DFT code's match a calculation with all the electrons."}, "notes": ["Sites are numbered by element in the order of the structure's list, and are given only where an element's atoms differ by 0.05 e or more.", "A Bader charge is not an oxidation state: in a salt it's usually smaller, and in an alloy it also counts how the atoms share the space.", "Our own script averages the atoms' charges, and gives any maximum of the density on a bond between two like atoms of a non-metal or metalloid to those atoms.", "Electrons between the atoms, as in an electride, count as an atom's unless the density has a maximum there.", "The remaining notes are on the crystal's structure and ground state.", "r²SCAN can give a metal moments that are too large, or that the real one lacks, and can choose the wrong order."], "caution": "The crystal's structure or ground state is in some doubt; see the notes after the results.", "values": {"mean_charges_e": {"La": 0.99, "Zn": -1.14, "Ge": -1.83}, "charges_of_unlike_sites_e": {"La1": 1.07, "La2": 1.25, "La3": 0.65}, "mean_basin_volumes_Å3": {"La": 29.4, "Zn": 27.3, "Ge": 34.0}}, "structure": {"cell": {"a": 4.251, "b": 8.103, "c": 8.956, "alpha": 87.05, "beta": 88.79, "gamma": 76.25}, "sites": [["La", "2i", 0.0396, 0.4148, 0.1661], ["La", "2i", 0.2352, 0.019, 0.8234], ["La", "2i", 0.3544, 0.6965, 0.428], ["Zn", "2i", 0.2323, 0.0782, 0.4305], ["Ge", "2i", 0.3926, 0.7189, 0.0728]], "relaxed_in": "r²SCAN", "starting_structure": "a calculated one from the Alexandria database"}, "ground_state": {"method": "r²SCAN", "program": "our DFT code", "energy_above_hull_meV_per_atom": 88, "magnetic_order": "ferromagnetic", "kind_of_order_is_decided_in_this_method": false}, "notes_on_the_results": {"notes": ["The remaining notes are on the crystal's structure and ground state.", "The magnetic order is undecided, since the lowest states are too close to rank with confidence."]}, "run_times": {"this_property": ["Our DFT code, r²SCAN single point with Bader charges (10 atoms, 360 k-points, spin-polarised): 3.4 min on 16 vCPUs (Intel Xeon)."]}}